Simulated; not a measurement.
{"formula": "Hf2FeNiIr2Al2", "space_group": "P-4m2", "property": "magnetic ground state among collinear orders", "method": {"name": "r²SCAN", "program": "dft", "known_error": "On metals of V to Ni other than oxides and halides in our tests, it told rightly whether a magnet has a net moment or is an antiferromagnet in 82 of 96, made strong magnets' net moments 14% too large on average, and gave moments to 13 of 22 that have no magnetic order. Its competing phases and elements may have used any of our builds. Put on one zero, their energies agreed within 0.13 meV per atom in nine of ten, but about one magnetic run in fifty ended in another state."}, "notes": ["The moments are spins alone, and a site's is that within a sphere whose radius is about 0.4 of its atom's shortest bond.", "The values with spin–orbit coupling rest on a further run, with no atom moved and the spins started along c. All the others leave it out.", "r²SCAN puts the magnetic metals Cr, Fe and Co too low in energy beside many of their compounds, so one that has been made can seem unstable, most of all where that element is among its competing phases.", "Plain r²SCAN's moments in the antiferromagnetic metals that we tested were about right where the measured ones are large, but 1 to 2 μB too high where those are about 2 μB or less. Plain r²SCAN also gives moments, small or large, to many metals that have no magnetic order."], "caution": "Some of these results are doubtful; see the notes after them.", "structure": {"cell": {"a": 4.391, "c": 6.135}, "sites": [["Hf", "2g", 0, 0.5, 0.2491], ["Fe", "1a", 0, 0, 0], ["Ni", "1c", 0.5, 0.5, 0.5], ["Ir", "1b", 0.5, 0.5, 0], ["Ir", "1d", 0, 0, 0.5], ["Al", "2g", 0, 0.5, 0.7541]], "relaxed_in": "r²SCAN", "starting_structure": "a calculated one from the Open Quantum Materials Database"}, "values": {"magnetic_order": "antiferromagnetic", "kind_of_order_is_decided_in_this_method": true, "net_moment_μB_per_formula_unit": 0.0, "site_moments_μB": {"Fe": [1.49, -1.49]}, "with_spin_orbit": {"sizes_of_spin_moments_μB": {"Fe": 1.38, "Ni": 0.0}, "net_spin_moment_μB_per_formula_unit": 0.0}, "without_it_on_the_same_k_points": {"sizes_of_spin_moments_μB": {"Fe": 1.34, "Ni": 0.29}, "net_spin_moment_μB_per_formula_unit": 0.43}, "list_of_orders": [{"order": "spins opposed in all of the Fe–Fe pairs at 4.36 Å, none at 6.17 Å and none at 6.20 Å", "energy_meV_per_magnetic_atom": -34}, {"order": "the ground state's order (spins opposed in all of the Fe–Fe pairs at 4.36 Å, none at 6.17 Å and all at 6.20 Å)", "energy_meV_per_magnetic_atom": -33}, {"order": "spins opposed in all of the Fe–Fe pairs at 4.36 Å, none at 6.17 Å and half at 6.20 Å", "energy_meV_per_magnetic_atom": -27}, {"order": "spins opposed in none of the Fe–Fe pairs at 4.36 Å, none at 6.17 Å and all at 6.20 Å (1.0 μB on Fe)", "energy_meV_per_magnetic_atom": -5.3}, {"order": "parallel spins on Fe with Ni opposed (1.1 μB on Fe)", "energy_meV_per_magnetic_atom": 0}]}, "ground_state": {"method": "r²SCAN", "program": "dft", "energy_above_hull_meV_per_atom": 27}, "notes_on_the_results": {"notes": ["By their coarse meshes of k-points, the list's energies can be several meV off.", "Spins are opposed in all of the Fe–Fe pairs at 4.39 Å and in all at 6.13 Å. The spins form alternating (111) layers, 2.8 Å apart.", "This is the lowest state found from 12 collinear starts. The list's distances and energies, per Fe, are from rougher runs with fewer k-points, on the structure relaxed from parallel spins. With the two compared states relaxed and with the full k-points, this state lies 50 meV per Fe below parallel spins. The order that is lowest in the list has no final run to set against this one, so the pattern of the opposed spins is in doubt. The list leaves out further states, from −4.6 up."]}}